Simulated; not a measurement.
{"formula": "Sr3Ni4Ge4", "space_group": "I-43m", "property": "magnetic ground state among collinear orders", "method": {"name": "r²SCAN", "program": "dft", "known_error": "On metals of V to Ni other than oxides and halides in our tests, it told rightly whether a magnet has a net moment or is an antiferromagnet in 82 of 96, made strong magnets' net moments 14% too large on average, and gave moments to 13 of 22 that have no magnetic order. Its competing phases and elements may have used any of our builds. Put on one zero, their energies agreed within 0.13 meV per atom in nine of ten, but about one magnetic run in fifty ended in another state."}, "notes": ["The moments are spins alone, and a site's is that within a sphere whose radius is about 0.4 of its atom's shortest bond.", "The polarisation is averaged over about 0.1 eV.", "Moments that are too large can reverse the polarisation's sign, as they do in iron.", "In our tests r²SCAN made most magnetic metals' net moments too large, a few by over half. A weak moment can be several times too large, and even a large one may not be real."], "caution": "Some of these results are doubtful; see the notes after them.", "values": {"magnetic_order": "ferromagnetic", "kind_of_order_is_decided_in_this_method": true, "net_moment_μB_per_formula_unit": 1.86, "magnetisation_T": 0.1, "site_moments_μB": {"Ni": 0.35, "Ge": 0.04}, "spin_polarisation_at_fermi_level_percent": 21, "list_of_orders": [{"order": "parallel spins", "energy_meV_per_magnetic_atom": 0}, {"order": "spins opposed in half of the Ni–Ni pairs at 4.56 Å and 2/3 at 5.90 Å (0.2 μB on Ni)", "energy_meV_per_magnetic_atom": 9.1}, {"order": "no moments", "energy_meV_per_magnetic_atom": 14.9}]}, "structure": {"cell": {"a": 7.488}, "sites": [["Sr", "6b", 0, 0.5, 0.5], ["Ni", "8c", 0.1274, 0.1274, 0.1274], ["Ge", "8c", 0.3108, 0.3108, 0.3108]], "relaxed_in": "r²SCAN", "starting_structure": "a calculated one from the Alexandria database"}, "ground_state": {"method": "r²SCAN", "program": "dft", "energy_above_hull_meV_per_atom": 49}, "notes_on_the_results": {"notes": ["By their coarse meshes of k-points, the list's energies can be several meV off.", "DFT often gives a metal weak moments that the real one lacks, so this one's may not be real.", "This is the lowest state found from seven collinear starts. The list's distances and energies, per Ni, are from rougher runs with fewer k-points, on the structure relaxed from parallel spins. With the two compared states relaxed and with the full k-points, the best other state (spins opposed in none of the pairs at 4.56 Å and all at 5.90 Å) lies 9.0 meV per Ni higher.", "The minority spin has a gap of 0.16 eV, with the Fermi level within 0.05 eV of its upper edge."]}}